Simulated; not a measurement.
{"formula": "Zr5CN4", "space_group": "R-3m", "property": "electric field gradients and quadrupole couplings", "method": {"name": "r²SCAN", "program": "dft", "known_error": "In our tests on 74 crystals, 83 quadrupole couplings of various elements lay typically 10% from the measured ones, and within 25% four times in five, though small ones can be far off."}, "notes": ["The gradients are for atoms at rest. Vzz is the tensor's principal value of largest size. A coupling is the size of eQVzz/h, for the isotope's tabulated quadrupole moment Q (Stone, IAEA, INDC(NDS)-0833, 2021). A site's number counts its element's sites in the structure's order.", "The remaining notes are on the crystal's structure and ground state.", "Another structure of this formula, one from Alexandria in space group I4/m, lies 13 meV per atom below the crystal."], "caution": "Some of these results are doubtful; see the notes after them.", "structure": {"cell": {"a": 3.266, "c": 39.857}, "sites": [["Zr", "3a", 0, 0, 0], ["Zr", "6c", 0, 0, 0.1998], ["Zr", "6c", 0, 0, 0.3992], ["C", "3b", 0, 0, 0.5], ["N", "6c", 0, 0, 0.0984], ["N", "6c", 0, 0, 0.2999]], "relaxed_in": "r²SCAN", "starting_structure": "a calculated one, made by putting other elements into a structure from the Materials Project or the Crystallography Open Database and relaxing it with the learned potential PET-OMat"}, "values": {"sites": {"Zr1": {"Vzz_1e21_V_per_m2": 0.28, "asymmetry": 0.0, "isotope": "91Zr", "quadrupole_coupling_size_MHz": 1.17, "highest_NQR_line_MHz": 0.352}, "Zr2": {"Vzz_1e21_V_per_m2": 0.32, "asymmetry": 0.0, "isotope": "91Zr", "quadrupole_coupling_size_MHz": 1.38, "highest_NQR_line_MHz": 0.414}, "Zr3": {"Vzz_1e21_V_per_m2": 0.61, "asymmetry": 0.0, "isotope": "91Zr", "quadrupole_coupling_size_MHz": 2.61, "highest_NQR_line_MHz": 0.783}, "C": {"Vzz_1e21_V_per_m2": 0.29, "asymmetry": 0.0}, "N1": {"Vzz_1e21_V_per_m2": -0.27, "asymmetry": 0.0, "Vzz_axis": "along c", "isotope": "14N", "quadrupole_coupling_size_MHz": 0.133, "highest_NQR_line_MHz": 0.1}, "N2": {"Vzz_1e21_V_per_m2": -0.06, "asymmetry": 0.0, "Vzz_axis": "along c", "isotope": "14N", "quadrupole_coupling_size_MHz": 0.028, "highest_NQR_line_MHz": 0.021}}}, "ground_state": {"method": "r²SCAN", "program": "dft", "energy_above_hull_meV_per_atom": 16, "magnetic_order": "none"}, "notes_on_the_results": {"notes": ["At N2, a coarser mesh of k-points changes the gradient by 11%.", "By Löwdin's projections, N1's p orbital along the axis of Vzz holds 1.43 electrons, and the two across it 1.42 each on average; N2's p orbital along the axis of Vzz holds 1.42 electrons, and the two across it 1.42 each on average. These counts move charge from anions to cations, so they compare only between sites with like neighbours, and to about 0.03 electron. In our tests an imbalance of under 0.2 electron followed the gradient poorly.", "At Zr1, Zr2, Zr3 and C, a coarser mesh of k-points may change the gradient by up to a quarter, or by 0.04 × 10²¹ V/m² where it is small."]}, "run_times": {"this_property": ["r²SCAN single point with electric field gradients, 2 runs (10 atoms): 7 s (1,600 k-points) and 11 s (3,125 k-points) on 16 vCPUs (AMD EPYC).", "r²SCAN single point (10 atoms, 675 k-points): 7 s on 4 vCPUs (AMD EPYC).", "Together these used 5.3 vCPU-minutes."]}}